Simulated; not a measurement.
{"formula": "Rb2BeGeCl6", "space_group": "R3m", "property": "band gap", "method": {"name": "HSE06, without phonons or spin–orbit coupling, but for the values that name the coupling", "program": "dft"}, "notes": ["HSE06's band edges were sought on its k-mesh, at points where the ground state's bands lie at or near their edges, and where its own levels pointed to a narrower gap. So a place that symmetry doesn't fix is usually taken from those bands, and is only rough.", "Coordinates of k are in the reciprocal axes of the conventional cell."], "values": {"band_gap_eV": 4.47, "gap_type": "indirect", "valence_top_at": "near k = (0.22, 0.28, 1.44)", "conduction_bottom_at": "zone-boundary point k = (0, 0, 1.5)", "least_direct_gap_eV": 4.63, "least_direct_gap_at": "zone-boundary point k = (0, 0, 1.5)", "band_gap_with_spin_orbit_eV": 4.46}, "structure": {"cell": {"a": 7.07, "c": 19.747}, "sites": [["Rb", "3a", 0, 0, 0], ["Rb", "3a", 0, 0, 0.4952], ["Be", "3a", 0, 0, 0.7039], ["Ge", "3a", 0, 0, 0.2436], ["Cl", "9b", 0.1689, 0.8311, 0.8494], ["Cl", "9b", 0.1775, 0.8225, 0.3604]], "relaxed_in": "r²SCAN+rVV10", "starting_structure": "a calculated one from the Alexandria database"}, "ground_state": {"method": "r²SCAN+rVV10", "program": "dft", "energy_above_hull_meV_per_atom": 55, "band_gap_eV": 3.88, "magnetic_order": "none"}, "notes_on_the_results": {"notes": ["The gap with spin–orbit coupling is HSE06's, less the 0.01 eV that the coupling takes from the gap in r²SCAN on this structure.", "The remaining notes are on the crystal's structure and ground state.", "The crystal's relaxation began in space group R3 with 10 atoms in the primitive cell, and ended within 0.03 Å of the higher symmetry of space group R3m."], "on_the_method": {"known_error": "In our tests on ten ionic halides to which it gave 4 to 6 eV, HSE06 was 1.1 to 2.6 eV narrower than the measured band gap."}}, "run_times": {"this_property": ["HSE06 single point with band energies (10 atoms, 25 k-points, bands at 4 k-points): 39 s on 16 vCPUs (Intel Xeon).", "r²SCAN single point, 2 runs (10 atoms): 8 s (50 k-points) and 14 s (162 k-points) on 4 vCPUs (Intel Xeon).", "r²SCAN single point with band energies, 2 runs (10 atoms, 50 k-points): 20 s (bands at 40 k-points) and 2.1 min (bands at 41 k-points) on 4 vCPUs (Intel Xeon).", "r²SCAN+SOC single point with band energies (10 atoms, 50 k-points, with a search for the band edges over many further k-points): 32 s on 16 vCPUs (Intel Xeon).", "Together these used 30 vCPU-minutes.", "Of these, the runs added for a study of the band edges with spin–orbit coupling (methods run: r²SCAN, r²SCAN+SOC) used 20 vCPU-minutes.", "A calculation may also rest on runs that weren't added for it."]}}